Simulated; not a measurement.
{"material": "amorphous Si₄₉La₄₆Y₅ oxynitride with 27% N", "family": "silicate, aluminate and oxynitride glasses", "design": {"Al": 0, "Mg": 0, "Sr": 0, "La": 46, "Y": 5, "Sc": 0, "Ta": 0, "Ti": 0, "nitrogen": 27}, "nominal_atomic_percent": {"Si": 19.31, "La": 18.13, "Y": 1.97, "O": 44.23, "N": 16.36}, "method": "A learned potential (a NEP fitted to r²SCAN) cooled 16 melts of about 400 atoms from 3781 K at 7 K/ps in LAMMPS. Anions were kept from pairing in the melts, and any percentage of N in the name is of the anions. The densities and neighbours are the potential's, at 300 K, over the 16 that stayed amorphous. The mean coordination counts the anions around a cation, which lie within 3.2 Å of La, 2.1 Å of Si and 3 Å of Y, or 0.1 Å more for nitrogen. The neighbours are counted in the same way. The rest are means over small cells, which the potential quenched faster. r²SCAN in the DFT code relaxed the atoms without spin, in a cell whose volume the potential had set, and HSE06 was run on the result. A gap lies between a cell's highest filled and lowest empty levels at Γ, so tail and defect states count. The formation energy is from the elements' crystals and O₂ and N₂ molecules, with no correction. The quench is many orders of magnitude faster than any real melt's, and the glass has no hydrogen or pores, so a deposited film may be denser or lighter. This composition may crystallise, unmix or lose nitrogen when it is really melted.", "check_against_measurements": {"summary": "This method's density was compared with 56 measurements on bulk silicate, aluminate and oxynitride glasses, of which 23 were new after the potential's last refit. It was 4% low on average and 11% low at worst, in the only glass with Ta, and a change between two glasses was off by 3.7% (root mean square). Only one glass had Ti, and every one with nitrogen also had Mg, Sr, Sc, Y or La. The number density is the same quantity over the known mean mass, so it has the same errors. No deposited film was compared, and nor was any gap, formation energy or coordination number.", "properties": {"density": {"bar": "met", "least_change_taken_as_resolved": "8%"}, "number density": {"bar": "met", "least_change_taken_as_resolved": "8%"}}}, "density_g_per_cm3": {"mean": 4.78, "standard_error": 0.009}, "atoms_per_nm3": {"mean": 68.98, "standard_error": 0.098}, "mean_coordination": {"mean": 5.594, "standard_error": 0.011}, "formation_energy_ev_per_atom": {"mean": -2.816, "standard_error": 0.006}, "r2scan_gap_ev": {"mean": 3.334, "standard_error": 0.144}, "hse06_gap_ev": {"mean": 4.281, "standard_error": 0.165}, "each_glass_density_g_per_cm3": [4.784, 4.721, 4.775, 4.762, 4.756, 4.8, 4.845, 4.781, 4.768, 4.774, 4.795, 4.744, 4.824, 4.823, 4.73, 4.798], "neighbours": {"La": {"O": {"number": 5.59, "distance_angstrom": 2.573}, "N": {"number": 1.616, "distance_angstrom": 2.705}}, "Si": {"O": {"number": 2.295, "distance_angstrom": 1.656}, "N": {"number": 1.705, "distance_angstrom": 1.718}}, "Y": {"O": {"number": 5.024, "distance_angstrom": 2.342}, "N": {"number": 1.349, "distance_angstrom": 2.487}}}, "small_cells": {"asked": 6, "relaxed": 6, "with_hse06": 6, "whose_relaxation_ended_early": 0, "with_crystalline_order": 0}, "run_times": ["a learned potential's quench at 7 K/ps in LAMMPS, 4 melts to a run, 4 runs (401 atoms): 3,003 to 3,776 s each on 4 vCPUs (AMD EPYC).", "a learned potential's quench of 6 small cells in LAMMPS (81 atoms): 211 s on 4 vCPUs (AMD EPYC).", "r²SCAN relaxation, 6 runs (79 to 81 atoms): 29 to 181 s each on 16 vCPUs (AMD EPYC, Intel Xeon).", "r²SCAN single point, 6 runs (79 to 81 atoms): 7 to 12 s each on 16 vCPUs (AMD EPYC).", "HSE06 single point, 6 runs (79 to 81 atoms): 15 to 36 s each on 16 vCPUs (AMD EPYC)."]}